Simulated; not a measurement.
{"formula": "YOF", "space_group": "R-3m", "property": "a dopant's or impurity's charge states, levels and formation energy", "of": {"defect": "As on Y's site"}, "series": ["Guests on Y's site in YOF (R-3m)", "As on Y's site in different crystals"], "results": {"r²SCAN": {"method": {"name": "r²SCAN supercell at one k-point, searched from several starting structures in PBEsol, corrected for its size, and set against HSE06's band edges, with the energies of the states that are stable or nearly so from a larger supercell of 132 atoms", "program": "VASP 6.6.1 for the supercells and the alignment of the band edges, and our DFT code for the host's permittivities, gap in HSE06 and competing phases, with our own scripts for the search, the relaxations and the size correction", "known_error": "As it's run here, against 16 measured levels of s and p elements on a site (12 in Si or Ge), this method was 0.09 eV off on average, or 7% of the gap (34% at worst), where guessing mid-gap is 31% off. That passed our mark. It gave no value for 2 more. The tests of the method as it's run here weren't blind: the calculation, and our rules for which values count, were refined after results on those cases had been seen, though nothing was fitted to them. Formation energies were checked only for 8 interstitial 3d metals in Si, and were 0.43 eV (16%) from measured ones on average, and mostly too low.", "formation_energies": "They are VASP's, all lowered by 0.02 eV, which is our DFT code's difference from it on single points at a charge of 0, each with its own elements. That is because VASP's PAW files here are lighter. At a charge of +2 the shifted energy still lies about 0.13 eV above our DFT code's."}, "values": {"host_band_gap_in_HSE06_eV": 6.64, "stable_charges": [2, 0, -2], "transition_levels": [{"charges": "+2/0", "above_valence_band_eV": 2.47, "below_conduction_band_eV": 4.17}, {"charges": "0/-2", "above_valence_band_eV": 4.83, "below_conduction_band_eV": 1.81}], "formation_energy_with_fermi_level_at_valence_band_top_eV": {"+2": -3.49, "+1": -0.81, "0": 1.45, "-1": 6.39, "-2": 11.11}, "formation_energy_with_fermi_level_in_mid_gap_eV": 1.45, "growth_for_these_energies": {"favours_the_defect": "most", "chemical_potentials_from_elements_at_0_K_eV": {"As": 0.0, "Y": -6.44}, "in_equilibrium_with": ["elemental As", "solid YAsO₄ from the Materials Project", "solid Y₃O₂F₅ (structure by analogy)"]}, "capture_of_a_carrier": {"charge_before": 2, "captures": "electron", "zero_phonon_line_eV": 3.96, "relaxation_energy_eV": 2.32, "mean_phonon_energy_meV": 63, "huang_rhys_factor": 36.5, "classical_barrier_to_nonradiative_capture_eV": 0.29, "emission_peak_if_radiative_eV": 1.64, "emission_width_at_300_K_eV": 0.98}}, "bader_charges": {"method": "Bader's partition of r²SCAN's density in our DFT code, on VASP's structures and spins, in units of e. They are usually much smaller than formal charges.", "by_the_cell's_charge": {"+2": {"guest": 2.78, "atom_that_it_replaces": 2.29, "nearest_neighbours": [{"element": "O", "count": 4, "mean_charge": -1.29, "in_the_perfect_crystal": -1.44}]}, "0": {"guest": 1.8, "atom_that_it_replaces": 2.29, "nearest_neighbours": [{"element": "O", "count": 3, "mean_charge": -1.36, "in_the_perfect_crystal": -1.44}]}, "−2": {"guest": 0.62, "atom_that_it_replaces": 2.29, "nearest_neighbours": [{"element": "O", "count": 3, "mean_charge": -1.37, "in_the_perfect_crystal": -1.44}]}}}, "second_code": {"method": "Our DFT code repeated the stable states in r²SCAN as single points on VASP's structures and spins, with its own PAW files and its own energies of the elements. It then searched each for a lower electronic state, with the spin free and the atoms held. The structures, the band edges, any change in a larger supercell and any hydrogen-like estimate are taken from the first calculation, so those aren't checked.", "levels_above_valence_band": {"(+2/0)": {"VASP_eV": 2.47, "dft_eV": 2.54, "difference_as_percent_of_the_gap": 1.0}, "(0/−2)": {"VASP_eV": 4.83, "dft_eV": 4.81, "difference_as_percent_of_the_gap": -0.2}}, "formation_energy_from_the_elements_in_mid_gap": {"VASP_eV": 7.92, "dft_eV": 7.89, "difference_as_percent": -0.3}, "search_by_charge": {"+2": "It found no state more than 0.05 eV lower.", "0": "It found no state more than 0.05 eV lower.", "−2": "It found no state more than 0.05 eV lower."}}, "g0w0": {"method": "Our DFT code ran G₀W₀ from r²SCAN, without spin–orbit coupling, on the host's own cell, with a k-mesh of 8×8×4, and on the defect's closed shells, with the supercell's 66 sites and one k-point. A closed shell's quasiparticle gives the level with the atoms held, and our own code corrects that for the cell's size, taking its charge as a point. VASP's energy of the relaxation that follows is added where an electron leaves, and subtracted where one arrives. A level that takes several electrons at once is the mean of its steps. These levels weren't converged in the cell's size or checked against measurements, and a d or f level can depend strongly on the functional from which G₀W₀ starts.", "host's_gap_eV": 7.62, "levels": {"(+2/0)": {"r²SCAN's_level_as_percent_of_HSE06's_gap": 37, "G₀W₀'s_level_above_its_valence_band_eV": 2.93, "as_percent_of_its_gap": 38, "steps": [{"from_charge": 2, "to_charge": 1, "G₀W₀'s_level_with_the_atoms_held_eV": 5.8, "r²SCAN's_relaxation_energy_eV": 2.32, "change_in_a_larger_supercell_eV": -0.19}, {"from_charge": 0, "to_charge": 1, "G₀W₀'s_level_with_the_atoms_held_eV": 1.12, "r²SCAN's_relaxation_energy_eV": 1.51, "change_in_a_larger_supercell_eV": -0.06}]}, "(0/−2)": {"r²SCAN's_level_as_percent_of_HSE06's_gap": 73, "G₀W₀'s_level_above_its_valence_band_eV": 5.45, "as_percent_of_its_gap": 72, "steps": [{"from_charge": 0, "to_charge": -1, "G₀W₀'s_level_with_the_atoms_held_eV": 7.44, "r²SCAN's_relaxation_energy_eV": 1.72}, {"from_charge": -2, "to_charge": -1, "G₀W₀'s_level_with_the_atoms_held_eV": 3.87, "r²SCAN's_relaxation_energy_eV": 1.31}]}}}}, "HSE06": {"method": {"name": "HSE06 supercell at one k-point, with the atoms relaxed from where r²SCAN left them after a search in PBEsol, and corrected for its size, with r²SCAN's changes of energy in a larger supercell of 132 atoms", "program": "Our DFT code, after the semilocal runs in VASP 6.6.1, with our own scripts for the search, the relaxations and the size correction", "known_error": "As it's run here, against 18 measured levels of s and p elements on a site (13 in Si or Ge), this method was 0.08 eV off on average, or 9% of the gap (36% at worst), and mostly too high, where guessing mid-gap is 32% off. That passed our mark. The tests of the method as it's run here weren't blind: the calculation, and our rules for which values count, were refined after results on those cases had been seen, though nothing was fitted to them."}, "values": {"host_band_gap_eV": 6.64, "stable_charges": [2, 0, -2], "transition_levels": [{"charges": "+2/0", "above_valence_band_eV": 2.65, "below_conduction_band_eV": 3.99}, {"charges": "0/-2", "above_valence_band_eV": 4.86, "below_conduction_band_eV": 1.78}]}}, "DD-RSH-CAM": {"method": {"name": "DD-RSH-CAM supercell at one k-point, with the atoms relaxed from where r²SCAN left them after a search in PBEsol, and corrected for its size, with r²SCAN's changes of energy in a larger supercell of 132 atoms", "program": "Our DFT code, after the semilocal runs in VASP 6.6.1, with our own scripts for the search, the relaxations and the size correction", "known_error": "As it's run here, against 16 measured levels of s and p elements on a site (13 in Si or Ge), this method was 0.10 eV off on average, or 10% of the gap (42% at worst), and mostly too high, where guessing mid-gap is 31% off. That passed our mark. It gave no value for 2 more. The tests of the method as it's run here weren't blind: the calculation, and our rules for which values count, were refined after results on those cases had been seen, though nothing was fitted to them."}, "values": {"host_band_gap_eV": 8.52, "stable_charges": [2, 0, -2], "transition_levels": [{"charges": "+2/0", "above_valence_band_eV": 4.07, "below_conduction_band_eV": 4.45}, {"charges": "0/-2", "above_valence_band_eV": 6.13, "below_conduction_band_eV": 2.4}]}}}, "formation_energy_from_the_elements_in_mid_gap": {"about": "The guest comes from its element at 0 K, and any atom that it replaces returns to its own, so no compound limits their chemical potentials. The Fermi level is in the middle of HSE06's gap, and each method has its own lowest charge there. The elements have r²SCAN's structures and magnetic orders in each method, but for weak moments and moves worth under 0.05 eV, and any change that r²SCAN found in a larger supercell is added in each. Unless it's noted otherwise, the r²SCAN and rev-vdW-DF2 values are VASP's, shifted by our DFT code's difference from it on single points in r²SCAN. The HSE06 value comes from the same code and supercells as its levels, with no dispersion forces. The rev-vdW-DF2 value comes from single points in VASP on r²SCAN's structures and spins, at each charge within 0.5 eV of the lowest in r²SCAN. HSE06's and rev-vdW-DF2's formation energies haven't been checked against measurements. HSE06's value rests on elemental Y, and a hybrid is poorly suited to a metal with partly filled d bands.", "r²SCAN": {"program": "VASP, shifted towards our DFT code", "charge": 0, "energy_eV": 7.89}, "HSE06": {"program": "our DFT code", "charge": 0, "energy_eV": 7.63, "by_charge_with_fermi_level_at_valence_band_top_eV": {"+2": 2.33, "0": 7.63, "−2": 17.35}}, "rev-vdW-DF2": {"program": "VASP, shifted towards our DFT code", "charge": 0, "energy_eV": 7.27}, "agreement": {"on_the_sign": "they agree", "spread_eV": 0.62, "spread_as_percent_of_the_mean_size": 8}}, "explaining_quantities": {"about": "These are for the first supercell, and the charges that came out stable, except those whose energy is only an estimate. Each functional relaxes from the last one's structure, and stops once it's predicted to gain under 8 meV more (16 in r²SCAN, after its first step), so distances may be a few hundredths of an Å off its own minimum, or still the last one's. One k-point can split bonds that should be equal, by as much as 6% for a soft centre in a narrow gap, and so a splitting of that size doesn't show a real distortion. A guest's move off its site may be false too. Orbitals are Kohn–Sham ones at the supercell's one k-point, which misses the band edges, and count from that functional's own valence-band top with no correction for the cell's charge, so they aren't transition levels. The nearest atoms needn't all be bonded.", "host_band_edges_on_r²SCAN's_structure_with_the_mean_potentials_aligned": {"r²SCAN": {"valence_band_top_eV": 0.0, "conduction_band_bottom_eV": 5.5}, "HSE06": {"valence_band_top_eV": -0.74, "conduction_band_bottom_eV": 5.89}}, "host_static_permittivity_in_r²SCAN_principal_values": [11.8, 12.6, 12.6], "r²SCAN": {"moments_and_shares": "within VASP's atomic spheres", "nearest_atoms_of_the_replaced_atom_Å": {"O": [2.26, 2.26, 2.26, 2.27], "F": [2.42, 2.43, 2.43, 2.43]}, "by_charge": {"+2": {"nearest_atoms_Å": {"O": [1.7, 1.71, 1.71, 1.76], "F": [3.11, 3.14, 3.15, 3.16]}, "guest_off_its_site_Å": 0.67, "largest_move_of_a_host_atom_Å": 0.54, "the_cell's_moment_μB": 0, "highest_filled_orbital": {"eV": -0.03, "percent_on_the_guest": 0}, "lowest_empty_orbital": {"eV": 4.02, "percent_on_the_guest": 31}}, "0": {"nearest_atoms_Å": {"O": [1.84, 1.97, 1.97, 2.34], "F": [2.76, 2.84, 2.85, 2.94]}, "guest_off_its_site_Å": 0.37, "largest_move_of_a_host_atom_Å": 0.22, "the_cell's_moment_μB": 0, "highest_filled_orbital": {"eV": 0.94, "percent_on_the_guest": 23}, "lowest_empty_orbital": {"eV": 5.36, "percent_on_the_guest": 35}}, "-2": {"nearest_atoms_Å": {"O": [1.92, 2.09, 2.17], "F": [2.55], "Y": [3.05, 3.06, 3.11, 3.12]}, "guest_off_its_site_Å": 0.93, "largest_move_of_a_host_atom_Å": 0.47, "the_cell's_moment_μB": 0, "highest_filled_orbital": {"eV": 3.06, "percent_on_the_guest": 47}, "lowest_empty_orbital": {"eV": 5.74, "percent_on_the_guest": 1}}}}, "HSE06": {"moments_and_shares": "Hirshfeld's and Voronoi's, in our DFT code", "nearest_atoms_of_the_replaced_atom_Å": {"O": [2.26, 2.26, 2.26, 2.26], "F": [2.43, 2.43, 2.43, 2.43]}, "by_charge": {"+2": {"nearest_atoms_Å": {"O": [1.68, 1.69, 1.69, 1.74], "F": [3.14, 3.16, 3.18, 3.21]}, "guest_off_its_site_Å": 0.7, "largest_move_of_a_host_atom_Å": 0.55, "the_cell's_moment_μB": 0, "highest_filled_orbital": {"eV": -0.04, "percent_on_the_guest": 0}, "lowest_empty_orbital": {"eV": 5.71, "percent_on_the_guest": 28}}, "0": {"nearest_atoms_Å": {"O": [1.82, 1.87, 1.87, 2.63], "F": [2.77, 2.9, 2.91, 2.98]}, "guest_off_its_site_Å": 0.4, "largest_move_of_a_host_atom_Å": 0.32, "the_cell's_moment_μB": 0, "highest_filled_orbital": {"eV": 1.06, "percent_on_the_guest": 28}, "lowest_empty_orbital": {"eV": 6.6, "percent_on_the_guest": 23}}, "-2": {"nearest_atoms_Å": {"O": [1.9, 2.09, 2.18], "F": [2.56], "Y": [3.04, 3.05, 3.09, 3.1]}, "guest_off_its_site_Å": 0.94, "largest_move_of_a_host_atom_Å": 0.48, "the_cell's_moment_μB": 0, "highest_filled_orbital": {"eV": 3.31, "percent_on_the_guest": 53}, "lowest_empty_orbital": {"eV": 6.87, "percent_on_the_guest": 1}}}}, "DD-RSH-CAM": {"moments_and_shares": "Hirshfeld's and Voronoi's, in our DFT code", "nearest_atoms_of_the_replaced_atom_Å": {"O": [2.26, 2.26, 2.26, 2.26], "F": [2.43, 2.43, 2.43, 2.43]}, "by_charge": {"+2": {"nearest_atoms_Å": {"O": [1.67, 1.67, 1.67, 1.72], "F": [3.18, 3.21], "Y": [3.2, 3.22]}, "guest_off_its_site_Å": 0.74, "largest_move_of_a_host_atom_Å": 0.57, "the_cell's_moment_μB": 0, "highest_filled_orbital": {"eV": -0.03, "percent_on_the_guest": 0}, "lowest_empty_orbital": {"eV": 8.03}}, "0": {"nearest_atoms_Å": {"O": [1.8, 1.81, 1.81, 2.74], "F": [2.83, 2.95, 2.97, 3.05]}, "guest_off_its_site_Å": 0.43, "largest_move_of_a_host_atom_Å": 0.4, "the_cell's_moment_μB": 0, "highest_filled_orbital": {"eV": 1.44, "percent_on_the_guest": 36}, "lowest_empty_orbital": {"eV": 8.62, "percent_on_the_guest": 8}}, "-2": {"nearest_atoms_Å": {"O": [1.86, 2.08, 2.19], "F": [2.6], "Y": [3.04, 3.06, 3.09, 3.11]}, "guest_off_its_site_Å": 0.95, "largest_move_of_a_host_atom_Å": 0.51, "the_cell's_moment_μB": 0, "highest_filled_orbital": {"eV": 3.95, "percent_on_the_guest": 56}, "lowest_empty_orbital": {"eV": 8.78, "percent_on_the_guest": 1}}}}}, "structure": {"host": {"relaxed_in": "r²SCAN", "relaxed_by": "our DFT code", "cell": {"a": 3.796, "c": 18.899}, "sites": [["Y", "6c", 0, 0, 0.2415], ["O", "6c", 0, 0, 0.1213], ["F", "6c", 0, 0, 0.3695]], "starting_structure": "a measured one from the Crystallography Open Database"}, "defect_in_r²SCAN": {"supercell_vectors_Å": [[7.592, -6.575, 0.0], [-7.592, -2.192, 6.3], [-1.898, -7.671, -6.3]], "the_16_nearest_atoms_from_the_guest_by_charge_Å": {"+2": [["O", 0.0, -1.69, 0.19], ["O", 1.48, 0.83, 0.22], ["O", -1.46, 0.84, 0.26], ["O", -0.02, 0.03, -1.76], ["F", 0.02, 2.5, 1.86], ["F", -2.16, -1.3, 1.86], ["F", 2.19, -1.28, 1.88], ["F", -0.02, 0.03, 3.16], ["Y", 0.0, -2.29, -2.3], ["Y", 1.98, 1.13, -2.32], ["Y", -1.99, 1.13, -2.35], ["Y", -3.78, -0.08, 0.71], ["Y", -1.82, 3.32, 0.71], ["Y", 1.84, 3.31, 0.71], ["F", 1.87, -1.13, -3.22], ["Y", 3.84, -0.07, 0.72]], "0": [["O", 0.0, -0.11, -1.84], ["O", -1.69, 0.98, -0.22], ["O", 1.7, 0.97, -0.23], ["O", 0.0, -2.32, -0.25], ["F", 0.0, 2.32, 1.5], ["F", -2.07, -1.26, 1.48], ["F", 2.07, -1.26, 1.49], ["F", -0.01, -0.06, 2.94], ["Y", 1.93, 1.05, -2.53], ["Y", -1.93, 1.04, -2.54], ["Y", 0.0, -2.35, -2.48], ["Y", 1.85, 3.22, 0.37], ["Y", -1.87, 3.22, 0.37], ["Y", -3.76, -0.1, 0.38], ["Y", 3.77, -0.1, 0.37], ["Y", 1.91, -3.34, 0.37]], "-2": [["O", 0.01, -0.81, -1.74], ["O", -2.07, 0.3, -0.1], ["O", 2.15, 0.33, -0.11], ["F", 0.01, 1.8, 1.81], ["Y", -1.92, 0.32, -2.35], ["Y", 1.95, 0.33, -2.33], ["Y", -1.82, 2.47, 0.46], ["Y", 1.83, 2.48, 0.47], ["F", 0.0, -0.74, 3.09], ["O", 0.01, -3.29, -0.13], ["F", -2.09, -1.99, 1.62], ["F", 2.1, -1.99, 1.61], ["O", -1.9, 2.5, -1.82], ["F", 0.02, 1.33, -3.37], ["O", 1.91, 2.52, -1.79], ["O", 0.0, 3.68, -0.09]]}}}, "notes": {"on all the methods": ["Charges from +2 to −2 were calculated, in a supercell of 66 atoms whose images lie 10.0 Å apart. There, at one mean-value k-point, away from Γ, VASP relaxed 70 defect structures with PBEsol, and then, with r²SCAN, the best at each charge that the defect held. A relaxation stops, often at its first step in the second functional, once it is predicted to gain under 4 meV more in the first or 8 meV in the second (16 after its first step), and that gain is counted. One that runs out of steps may have up to 50 meV left. The size correction (after Kumagai and Oba) uses a static permittivity of 11.8 to 12.6 by axis. Of the structures in PBEsol, 36 began from random distortions, at charges of +2, +1, 0, −1 and −2. Where PBEsol left other forms near the best there, the lowest few were relaxed in r²SCAN too. Last, eight in PBEsol began from the best structure of a nearby charge. That stage found no clearly lower state that is counted.", "Only the nearest neighbours are listed, so longer bonds may be left out.", "Every value leaves out spin–orbit coupling, which in r²SCAN hardly changes the host's gap.", "The host was relaxed with its symmetry kept. On a coarser k-mesh that both codes took, VASP's gap with the supercell's PAW files differs from our DFT code's in HSE06 by −0.002 eV (+0.0%), and in DD-RSH-CAM by +0.013 eV (+0.2%).", "DD-RSH-CAM's share of exact exchange comes from the electronic permittivity in r²SCAN, and wasn't made self-consistent. Fitted to the screening in the random-phase approximation on r²SCAN's bands, its inverse range is 1.47 Å⁻¹.", "The search can still miss a lower structure. In 91 settled defects of a random sample, twelve further random starting structures at each charge that they held lowered the least energy at some Fermi level by over 0.1 eV in 11, in r²SCAN's first supercell. The median of those falls was 0.4 eV (17% of the gap), and the largest 1.9 eV. Counting unstable charges too, 27 of 424 states fell by over 0.1 eV. This record's values include no such further random structures.", "To scale any error here, 0.1 eV is 1.5% of this crystal's gap in HSE06. The tests and other runs of ours that the methods' notes cite mostly used earlier builds of the programs."], "on r²SCAN": ["Aligned by the mean electrostatic potential, HSE06's valence-band top lies 0.74 eV below r²SCAN's, and its conduction-band bottom 0.39 eV above r²SCAN's, whose gap is 5.50 eV with the supercell's settings. Unless it is said below, a deep level stays put while those edges move, so its depth changes by that edge's shift.", "With r²SCAN, VASP also relaxed the states that are stable or nearly so in a larger supercell, of 132 atoms whose images lie 12.8 Å apart, and corrected them likewise. That changed their energies by +0.27 eV at +2, +0.08 eV at +1, +0.02 eV at 0, +0.02 eV at −1 and +0.02 eV at −2. The results include those changes, while the structures and the relaxation that follows a capture are the first cell's. Any other charge takes the change of the nearest one that was repeated. Counting from the valence-band top, the first cell alone gave (+2/0) at 2.60 eV; (0/−2) at 4.83 eV. A still larger cell might move (+2/0) by up to as much again, either way.", "The level (+2/0) takes more than one electron at once (negative U), and there the charge +1 lies 0.21 eV higher. The level (0/−2) takes more than one electron at once (negative U), and there the charge −1 lies 0.11 eV higher.", "At a charge of +2, it has 4 O at 1.70 to 1.76 Å, where Y had 4 O at 2.26 Å and 4 F at 2.43 Å (of which 4 F are now 3.11 to 3.16 Å away), and lies 0.7 Å off the site. At a charge of 0, it has 4 O at 1.84 to 2.34 Å, where Y had 4 O at 2.26 Å and 4 F at 2.43 Å (of which 4 F are now 2.76 to 2.94 Å away), and lies 0.4 Å off the site. At a charge of −2, it has 3 O at 1.92 to 2.17 Å and 1 F at 2.55 Å, where Y had 4 O at 2.26 Å and 4 F at 2.43 Å (of which 1 O is now 3.29 Å away and 3 F are now 3.17 to 3.31 Å away), and lies 0.9 Å off the site.", "At a charge of +2 the defect can capture an electron from the conduction-band bottom, which frees 3.96 eV. The atoms then move, by 3.3 amu^½ Å in mass-weighted distance, and give 2.32 eV to phonons, so the emission peaks at 1.64 eV. Of that relaxation, 0.41 eV is the correction for the cell's size, mostly for the ions' polarisation beyond it. The motion and its forces are only those within the cell. By the forces that set off that motion, the phonons' mean energy is 63 meV, and so the Huang–Rhys factor is 36. That makes the band 0.90 eV wide at half its height in the cold, and 0.98 eV at 300 K. The two states' parabolas cross 0.29 eV up, which is the classical barrier to capture without light. Any error in HSE06's gap passes into these energies. This capture is at the level (+2/+1), 2.68 eV above the valence-band top and 3.96 eV below the conduction-band bottom. That isn't among the levels above, since the state at a charge of +1 misses being stable by 0.21 eV where it comes nearest. In that state, with one unpaired electron and 91% of the atoms' spin on one As and three O, it has 4 O at 1.82 to 1.89 Å, where Y had 4 O at 2.26 Å and 4 F at 2.43 Å (of which 4 F are now 2.93 to 3.02 Å away), and lies 0.5 Å off the site. Stiff modes rule the phonons' mean energy, so the Huang–Rhys factor is a lower bound. The electron is taken from its band's edge, though by this method it first traps itself in this crystal, by perhaps 0.66 eV, which would lower the zero-phonon line by as much. In our tests of an earlier version of this method in GaN, emission peaks were 0.15 to 0.9 eV too low, or 4 to 26% of its gap.", "F₂ and O₂ are taken as no richer than at 1000 K and 1 bar, and all else is at 0 K. With the Fermi level less than 1.74 eV above the valence-band top, or less than 1.09 eV below the conduction-band bottom, its energy is below zero, so it would form until it had pushed the Fermi level back.", "HSE06 often makes so wide a gap too narrow, by a few tenths of an eV or, in the widest, by over 2 eV, so levels may lie further from one edge or both than is given, and one just inside the true gap may be missed. The edges' error also passes into the formation energies of charged states, and of those with a shallow or localised carrier.", "The chemical potentials rest on energies at 0 K in r²SCAN, by our DFT code, of the elements, the host and any competing phases, each relaxed within its symmetry and searched for lower magnetic states in small cells. Those phases were picked from lists of known and predicted crystals by earlier calculations and learned potentials' estimates, so one may have been missed. Unmeasured cells that seem to be only the host with a little of the guest weren't counted.", "The potentials depend on a compound of which our lists have no measured structure. If it isn't really so stable, the defect would usually cost less."], "on HSE06": ["Our DFT code then relaxed the perfect cell and five of the defect's structures in HSE06, on the same lattice. The perfect cell's atoms moved by up to 0.01 Å, which gained 0.02 eV, and the defect's structures were given the same moves beforehand. The valence-band top and the gap of 6.64 eV are HSE06's by our DFT code for the crystal's own cell, whose atoms were relaxed likewise, but on a k-mesh and with its symmetry kept. That hardly changed the gap.", "At each structure's end our DFT code searched for a lower electronic state, with the net spin free. The atoms were held in that search, so it can miss a state that is lower only once they have moved. For the states that count it found none more than 0.03 eV lower.", "With r²SCAN, VASP also relaxed the states that are stable or nearly so in a larger supercell, of 132 atoms whose images lie 12.8 Å apart, and corrected them likewise. That changed their energies by +0.27 eV at +2, +0.08 eV at +1, +0.02 eV at 0, +0.02 eV at −1 and +0.02 eV at −2. HSE06 wasn't run in that cell, and its energies at those charges are given the same changes. A still larger cell might move a level by up to as much again, either way. Any other charge takes the change of the nearest one that was repeated.", "As the Fermi level rises through the gap, the defect's charge goes from +2 to 0, then −2. (+2/0) lies 2.65 eV above the valence-band top and 3.99 eV below the conduction-band bottom. It takes more than one electron at once (negative U), and there the charge +1 lies 0.39 eV higher. (0/−2) lies 4.86 eV above the valence-band top and 1.78 eV below the conduction-band bottom. It takes more than one electron at once (negative U), and there the charge −1 lies 0.18 eV higher.", "Counting from the valence-band top, the study from r²SCAN's energies, in the same gap, has (+2/0) at 2.47 eV; (0/−2) at 4.83 eV.", "At a charge of +2, it has 4 O at 1.68 to 1.74 Å, where Y had 4 O at 2.26 Å and 4 F at 2.43 Å (of which 4 F are now 3.14 to 3.21 Å away), and lies 0.7 Å off the site. At a charge of 0, it has 3 O at 1.82 to 1.87 Å, where Y had 4 O at 2.26 Å and 4 F at 2.43 Å (of which 1 O is now 2.63 Å away and 4 F are now 2.77 to 2.98 Å away), and lies 0.4 Å off the site. At a charge of −2, it has 3 O at 1.90 to 2.18 Å and 1 F at 2.56 Å, where Y had 4 O at 2.26 Å and 4 F at 2.43 Å (of which 1 O is now 3.31 Å away and 3 F are now 3.21 to 3.33 Å away), and lies 0.9 Å off the site.", "The defect's own relaxation in HSE06 gained 0.04 eV at +2, 0.02 eV at +1, 0.08 eV at 0, 0.01 eV at −1 and 0.01 eV at −2.", "The following capture's numbers are only for information, and aren't settled, since one of its two states isn't counted as stable. At a charge of +2 the defect can capture an electron from the conduction-band bottom, which frees 3.60 eV. The atoms then move, by 3.3 amu^½ Å in mass-weighted distance, and give 2.52 eV to phonons, so the emission peaks at 1.08 eV. Of that relaxation, 0.41 eV is the correction for the cell's size, mostly for the ions' polarisation beyond it. The motion and its forces are only those within the cell. By the forces that set off that motion, the phonons' mean energy is 62 meV, and so the Huang–Rhys factor is 40. That makes the band 0.93 eV wide at half its height in the cold, and 1.02 eV at 300 K. The two states' parabolas cross 0.11 eV up, which is the classical barrier to capture without light. Any error in HSE06's gap passes into these energies. This capture is at the level (+2/+1), 3.04 eV above the valence-band top and 3.60 eV below the conduction-band bottom. That isn't among the levels above, since the state at a charge of +1 misses being stable by 0.39 eV where it comes nearest. In that state, with one unpaired electron and 87% of the atoms' spin on one As and three O, it has 4 O at 1.80 to 1.87 Å, where Y had 4 O at 2.26 Å and 4 F at 2.43 Å (of which 4 F are now 2.95 to 3.09 Å away), and lies 0.5 Å off the site.", "HSE06 often makes so wide a gap too narrow, by a few tenths of an eV or, in the widest, by over 2 eV, so levels may lie further from one edge or both than is given, and one just inside the true gap may be missed."], "on DD-RSH-CAM": ["Our DFT code then relaxed the perfect cell and five of the defect's structures in DD-RSH-CAM, on the same lattice. The perfect cell's atoms moved by up to 0.01 Å, which gained 0.02 eV, and the defect's structures were given the same moves beforehand. The valence-band top and the gap of 8.52 eV are DD-RSH-CAM's by our DFT code for the crystal's own cell, whose atoms were relaxed likewise, but on a k-mesh and with its symmetry kept. That hardly changed the gap. DD-RSH-CAM's share of exact exchange falls from 100% at short range to 31% at long range, which is the inverse of the crystal's electronic permittivity, and is half way between at 0.3 Å.", "At each structure's end our DFT code searched for a lower electronic state, with the net spin free. The atoms were held in that search, so it can miss a state that is lower only once they have moved. For the states that count it found none more than 0.03 eV lower.", "With r²SCAN, VASP also relaxed the states that are stable or nearly so in a larger supercell, of 132 atoms whose images lie 12.8 Å apart, and corrected them likewise. That changed their energies by +0.27 eV at +2, +0.08 eV at +1, +0.02 eV at 0, +0.02 eV at −1 and +0.02 eV at −2. DD-RSH-CAM wasn't run in that cell, and its energies at those charges are given the same changes. A still larger cell might move a level by up to as much again, either way. Any other charge takes the change of the nearest one that was repeated.", "As the Fermi level rises through the gap, the defect's charge goes from +2 to 0, then −2. (+2/0) lies 4.07 eV above the valence-band top and 4.45 eV below the conduction-band bottom. It takes more than one electron at once (negative U), and there the charge +1 lies 0.52 eV higher. (0/−2) lies 6.13 eV above the valence-band top and 2.40 eV below the conduction-band bottom. It takes more than one electron at once (negative U), and there the charge −1 lies 0.21 eV higher.", "Counting from the valence-band top, the study from r²SCAN's energies, in HSE06's gap of 6.6 eV, has (+2/0) at 2.47 eV; (0/−2) at 4.83 eV. That puts (+2/0) 4.17 eV and (0/−2) 1.81 eV below HSE06's conduction-band bottom.", "At a charge of +2, it has 4 O at 1.67 to 1.72 Å, where Y had 4 O at 2.26 Å and 4 F at 2.43 Å (of which 4 F are now 3.18 to 3.31 Å away), and lies 0.7 Å off the site. At a charge of 0, it has 3 O at 1.81 Å, where Y had 4 O at 2.26 Å and 4 F at 2.43 Å (of which 1 O is now 2.74 Å away and 4 F are now 2.83 to 3.05 Å away), and lies 0.4 Å off the site. At a charge of −2, it has 3 O at 1.86 to 2.19 Å and 1 F at 2.60 Å, where Y had 4 O at 2.26 Å and 4 F at 2.43 Å (of which 1 O is now 3.37 Å away and 3 F are now 3.29 to 3.40 Å away), and lies 1.0 Å off the site.", "The defect's own relaxation in DD-RSH-CAM gained 0.16 eV at +2, 0.12 eV at +1, 0.31 eV at 0, 0.07 eV at −1 and 0.06 eV at −2.", "The following capture's numbers are only for information, and aren't settled, since one of its two states isn't counted as stable. At a charge of −2 the defect can capture a hole from the valence-band top, which frees 5.92 eV. The atoms then move, by 2.9 amu^½ Å in mass-weighted distance, and give 1.40 eV to phonons, so the emission peaks at 4.52 eV. Of that relaxation, 0.46 eV is the correction for the cell's size, mostly for the ions' polarisation beyond it. The motion and its forces are only those within the cell. By the forces that set off that motion, the phonons' mean energy is 57 meV, and so the Huang–Rhys factor is 24. That makes the band 0.67 eV wide at half its height in the cold, and 0.74 eV at 300 K. The two states' parabolas cross 3.7 eV up, which is the classical barrier to capture without light. Any error in DD-RSH-CAM's gap passes into these energies. This capture is at the level (−1/−2), 5.92 eV above the valence-band top and 2.61 eV below the conduction-band bottom. That isn't among the levels above, since the state at a charge of −1 misses being stable by 0.21 eV where it comes nearest. In that state, with one unpaired electron and 55% of the atoms' spin on one As, it has 3 O at 1.79 to 2.13 Å, where Y had 4 O at 2.26 Å and 4 F at 2.43 Å (of which 1 O is now 3.07 Å away and 4 F are now 2.64 to 3.19 Å away), and lies 0.7 Å off the site.", "In our tests on oxides of Zn, Cd or main-group metals, DD-RSH-CAM's gap was usually wider than the measured one, in nine of them by 0.7 eV on average. So this gap may be too wide, and levels may lie nearer one edge or both than is given."]}, "run_times": ["HSE06 single point, with a search for lower states, in our DFT code, 2 runs (66 atoms): 251 to 523 s each on 8 vCPUs (AMD EPYC, Intel Xeon).", "HSE06 relaxation, with a search for lower states, in our DFT code, 6 runs (66 atoms): 174 to 861 s each on 8 vCPUs (AMD EPYC, Intel Xeon).", "HSE06 band edges of the host in our DFT code (6 atoms): 12 s on 16 vCPUs (AMD EPYC).", "HSE06 relaxation of the host's own cell in our DFT code (6 atoms): 43 s on 8 vCPUs (AMD EPYC).", "HSE06 band edges of the host in our DFT code (6 atoms): 22 s on 8 vCPUs (AMD EPYC).", "DD-RSH-CAM single point, with a search for lower states, in our DFT code, 2 runs (66 atoms): 415 to 546 s each on 8 vCPUs (AMD EPYC).", "DD-RSH-CAM relaxation, with a search for lower states, in our DFT code, 6 runs (66 atoms): 368 to 1,149 s each on 8 vCPUs (AMD EPYC).", "DD-RSH-CAM band edges of the host in our DFT code (6 atoms): 27 s on 16 vCPUs (AMD EPYC).", "DD-RSH-CAM relaxation of the host's own cell in our DFT code (6 atoms): 59 s on 8 vCPUs (AMD EPYC).", "DD-RSH-CAM band edges of the host in our DFT code (6 atoms): 104 s on 8 vCPUs (Intel Xeon).", "HSE06 single point of a reference in our DFT code, 2 runs (2 atoms): 32 to 57 s each on 8 vCPUs (AMD EPYC).", "r²SCAN single point, with a search for lower states, in our DFT code, 4 runs (66 atoms): 31 to 90 s each on 8 vCPUs (AMD EPYC, Intel Xeon).", "r²SCAN single point of a reference in our DFT code, 2 runs (2 atoms): 6 to 7 s each on 8 vCPUs (AMD EPYC).", "G₀W₀ of the host in our DFT code (6 atoms): 42 s on 16 vCPUs (AMD EPYC).", "G₀W₀ of a doped supercell in our DFT code, 3 runs (66 atoms): 117 to 387 s each on 16 vCPUs (Intel Xeon)."]}